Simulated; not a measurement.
{"formula": "ZnGaSnSb3", "space_group": "Imm2", "property": "electronic permittivity and Born charges", "method": {"name": "HSE06 perturbation theory, with the ions held, on the structure from r²SCAN+rVV10", "program": "dft", "known_error": "In our tests of HSE06 on 19 crystals without moments, the electronic permittivity was typically 2% from the measured one, and at worst 35% too low."}, "notes": ["HSE06, or a U, can also open a gap in a crystal that is really a metal, and an insulator's response then doesn't apply to it.", "The structure's stability wasn't tested in HSE06.", "The remaining notes are on the crystal's structure and ground state.", "The ground state's two gaps alone don't show whether spin–orbit coupling has inverted the bands."], "caution": "Some of these results are doubtful; see the notes after them.", "values": {"electronic_permittivity": null, "refractive_index": null, "principal_refractive_indices": null, "birefringence": null, "reflectance_below_the_gap": null, "electronic_polarisability_Å3_per_formula_unit": null, "electronic_permittivity_tensor": null, "born_charges_e": null}, "structure": {"cell": {"a": 4.409, "b": 4.43, "c": 18.604}, "sites": [["Zn", "2a", 0, 0, 0], ["Ga", "2a", 0, 0, 0.3469], ["Sn", "2a", 0, 0, 0.6698], ["Sb", "2b", 0, 0.5, 0.265], ["Sb", "2b", 0, 0.5, 0.5769], ["Sb", "2b", 0, 0.5, 0.9253]], "relaxed_in": "r²SCAN+rVV10", "starting_structure": "a calculated one, made by putting other elements into a structure from the Materials Project or the Crystallography Open Database and relaxing it with the learned potential PET-OMat"}, "ground_state": {"method": "r²SCAN+rVV10", "program": "dft", "energy_above_hull_meV_per_atom": 32, "magnetic_order": "none"}, "notes_on_the_results": {"notes": ["The numbers that follow are only as calculated, and are too unsure to count as results. The response to a field didn't converge with the k-points of our usual mesh, and no finer one was run.", "Electronic permittivity ε∞, with the ions held: 13.84 along a, 14.38 along b and 13.73 along c, with a mean of 13.98. Well below the gap and above the vibrations, the mean gives a refractive index of 3.739, and the birefringence is 0.087.", "Born charges in e, as means over directions: Zn +1.65, Ga +1.97 (principal values +1.60, +1.89 and +2.44), Sn +1.53 (principal values +1.18, +1.64 and +1.77), Sb1 −1.79 (principal values −2.22, −1.75 and −1.40), Sb2 −1.31 (principal values −1.56, −1.43 and −0.94), Sb3 −2.05.", "The crystal has no gap in r²SCAN+rVV10, and a separate run found one of 0.32 eV in HSE06. Band gap in HSE06, with spin–orbit coupling: 0.12 eV, against 0.32 eV without it.", "Where the gap without exact exchange is narrow or closed, as it is here, HSE06's electronic permittivity can be far off.", "The remaining notes are on the crystal's structure and ground state.", "The ground state's bands, in r²SCAN+rVV10, touch or overlap only slightly, and that functional can close a real gap."]}, "run_times": {"this_property": ["HSE06 single point (6 atoms, 48 k-points): 18 s on 16 vCPUs (AMD EPYC).", "HSE06 DFPT permittivity and Born charges with their ground state (6 atoms, 48 k-points): 1.9 h on 16 vCPUs (AMD EPYC).", "Together these used 30 vCPU-hours."]}}